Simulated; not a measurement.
{"formula": "Rb3CeAc2Se6", "space_group": "C2/m", "property": "orbital make-up of the electronic states", "method": {"name": "r²SCAN+rVV10, with Löwdin's projections of the states", "program": "our DFT code", "known_error": "In our tests on 61 crystals, our DFT code and VASP agreed within 0.05 eV on a centre and 1 point on a share nine times in ten, but another choice of orbitals often changes a share by 10 to 60% of itself, and typically moves a centre by 0.1 eV, or by 0.3 for an early metal's d and 0.7 for a metal's p."}, "notes": ["Our DFT code projects the states on free atoms' orbitals, made orthogonal by Löwdin's method, and our own script averages over energy, so counts and shares are approximate.", "A shell's centre is the mean energy of the middle 80% of its filled states, over all its element's atoms, and its marks are the means around their 10% and 90% points. Its count includes its share of the bonds, so a formally empty shell has one too.", "Energies are from the valence-band top, and states are counted down to −12 eV, or −17 for Rb 4p, Ce 5d, Ac 6d and Se 4p. A shell may have gaps between its marks, so its centre is a mean and needn't be a level. Weight in a distant band can pull a mark far out, and the centre too.", "The shares of the highest filled and the lowest empty state are means over any states that are degenerate with them. Those within 0.3 eV can differ, since a flatter band nearby can outweigh that state.", "The rest of the states lies in shells that aren't named, such as most elements' outer s, or in no orbital, as between the atoms. Most metals' empty p shells aren't projected on, so their neighbours' counts and shares take in part of that weight.", "The d shells of Ce and Ac are wide enough to take in part of the neighbours' states, so their weight in the filled states can be too high.", "The f shell of Ac is empty in the free atom, so its count is mixed in from other states, and its weight in the filled states depends much on the projection.", "These states are calculated without spin–orbit coupling, which would split Ce 4f, Rb 4p and Se 4p.", "The remaining notes are on the crystal's structure and ground state.", "r²SCAN leaves the 4f electron of trivalent Ce at the Fermi level, which can make an insulator a metal. A partly filled 4f shell has several states in r²SCAN, and a calculation can end in one that is up to 0.1 eV per atom above the lowest.", "r²SCAN+rVV10 can choose the wrong magnetic order, or give one to a crystal that really has none."], "caution": "The crystal's structure or ground state is in some doubt; see the notes after the results.", "values": {"filled_shells": {"Rb 4p": {"electrons_per_atom": 6.0, "centre_eV": -11.49, "lower_mark_eV": -11.9, "upper_mark_eV": -11.3}, "Ce 5d": {"electrons_per_atom": 1.7, "centre_eV": null, "lower_mark_eV": null, "upper_mark_eV": -2.2}, "Ce 4f": {"electrons_per_atom": 1.2, "centre_eV": -0.2, "lower_mark_eV": -1.9, "upper_mark_eV": 0.0}, "Ac 6d": {"electrons_per_atom": 1.8, "centre_eV": null, "lower_mark_eV": null, "upper_mark_eV": -2.2}, "Ac 5f": {"electrons_per_atom": 0.4, "centre_eV": -2.24, "lower_mark_eV": -4.3, "upper_mark_eV": -1.7}, "Se 4p": {"electrons_per_atom": 4.8, "centre_eV": -2.43, "lower_mark_eV": -3.3, "upper_mark_eV": -1.7}}, "shares_within_0.3_eV_of_the_valence_band_top_percent": {"Ce 4f": 99}, "shares_within_0.3_eV_of_the_conduction_band_bottom_percent": {"Ce 4f": 88, "Ac 6d": 5, "Se 4p": 3, "Ce 5d": 1, "Ac 5f": 1, "the rest": 2}, "shares_of_the_highest_filled_state_percent": {"Ce 4f": 100}, "shares_of_the_lowest_empty_state_percent": {"Ce 4f": 90, "Ac 6d": 7, "Se 4p": 1, "Ac 5f": 1, "the rest": 2}, "other_spins_edge_below_the_valence_band_top_eV": 1.51, "other_spins_edge_above_the_conduction_band_bottom_eV": 0.17, "top_and_bottom_have_opposite_spins": false}, "structure": {"cell": {"a": 7.825, "b": 13.555, "c": 8.316, "beta": 108.32}, "sites": [["Rb", "2a", 0, 0, 0], ["Rb", "4g", 0, 0.3321, 0], ["Ce", "2d", 0, 0.5, 0.5], ["Ac", "4h", 0, 0.1666, 0.5], ["Se", "4i", 0.2461, 0, 0.7082], ["Se", "8j", 0.2313, 0.3382, 0.7083]], "relaxed_in": "r²SCAN+rVV10", "starting_structure": "a calculated one from the Alexandria database"}, "ground_state": {"method": "r²SCAN+rVV10", "program": "our DFT code", "energy_above_hull_meV_per_atom": 3, "magnetic_order": "ferromagnetic", "kind_of_order_is_decided_in_this_method": false}, "notes_on_the_results": {"notes": ["Part of Ce 5d lies far down, among the s bands, which pull its lower mark down to −11.4 eV, and can pull its centre too, which comes out at −3.50 eV, so neither is given as a value.", "Part of Ac 6d lies far down, among the s bands, which pull its lower mark down to −12.6 eV, and can pull its centre too, which comes out at −4.02 eV, so neither is given as a value.", "The highest energy at which Rb 4p holds most of the states is −11.13 eV, and the next band begins 7.30 eV above that.", "The remaining notes are on the crystal's structure and ground state.", "The magnetic order is undecided, since the lowest states are too close to rank with confidence. The spins lie 7.8 Å or more apart and hardly couple, so they would be paramagnetic at all but the lowest temperatures.", "Beside the open 4f shell of trivalent Ce, the gap in r²SCAN+rVV10 usually opens at the 4f levels, and one of this size was typically a third of HSE06's in our tests."]}, "run_times": {"this_property": ["Our DFT code, r²SCAN+rVV10 single point with density of states (12 atoms, 4×4×4 k-mesh, 567-point k-mesh for the density of states, spin-polarised): 74 s on 16 vCPUs (AMD EPYC)."]}}